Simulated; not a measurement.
{"material": "amorphous Ge₉Te₈₄S₇", "nominal_atomic_percent": {"Ge": 9.0, "S": 7.0, "Te": 84.0}, "how_its_cells_were_made": "A learned potential (a NEP) cooled 6 melts of about 100 atoms (starting temperature 1200 K) at 0.7 K/ps, under 0.3 GPa, and another, PET-MAD, annealed them. VASP, in r²SCAN+rVV10 without spin, then relaxed each glass's atoms and volume at 0 K. The melts were cooled under a load, which was chosen to bring six trial glasses near their measured densities. So fast a quench leaves more disorder than a real glass has, and the composition may really crystallise or unmix.", "cell": "Number 1 of 6. One cell's values scatter about the glass's.", "atoms_in_the_cell": {"Ge": 9, "S": 7, "Te": 84}, "structure": {"method": "A learned potential's quench, last relaxed in r²SCAN+rVV10 by our DFT code.", "cubic_cell_side_angstrom": 15.267, "positions_angstrom": {"Ge": [[8.35, 0.75, 7.32], [7.58, 13.83, 13.22], [3.62, 2.48, 3.87], [7.72, 12.39, 10.62], [9.96, 10.16, 5.62], [8.7, 12.85, 6.11], [5.11, 7.88, 7.75], [4.76, 11.01, 9.58], [0.77, 15.09, 4.33]], "S": [[8.04, 10.76, 6.67], [4.66, 10.07, 7.52], [6.06, 12.79, 9.19], [8.74, 14.23, 11.27], [6.97, 11.67, 12.6], [10.6, 12.25, 5.05], [9.17, 14.01, 7.97]], "Te": [[11.72, 8.91, 7.09], [2.81, 12.93, 6.57], [3.08, 3.12, 12.44], [9.66, 6.02, 0.76], [10.27, 6.56, 5.56], [2.5, 13.14, 3.88], [0.63, 0.82, 9.32], [5.02, 9.9, 3.55], [0.58, 10.57, 1.09], [15.04, 6.01, 0.39], [0.32, 11.61, 7.21], [14.49, 11.55, 4.51], [0.87, 7.89, 4.23], [4.38, 9.76, 0.88], [7.89, 9.72, 0.59], [14.58, 13.78, 10.17], [6.8, 2.4, 2.11], [13.22, 10.59, 10.66], [4.08, 7.19, 10.05], [1.86, 1.82, 5.68], [0.55, 15.0, 13.45], [9.28, 10.58, 9.67], [8.97, 7.02, 9.81], [0.57, 8.69, 12.52], [2.37, 15.02, 0.46], [13.05, 14.09, 14.24], [12.44, 11.48, 8.22], [11.81, 0.71, 12.56], [0.57, 2.54, 13.38], [12.01, 14.66, 10.11], [13.05, 7.86, 0.43], [7.53, 6.73, 7.37], [9.24, 2.57, 8.99], [11.29, 2.95, 6.41], [2.54, 4.17, 2.18], [7.54, 0.35, 0.16], [5.92, 6.13, 4.08], [13.37, 2.51, 3.14], [9.17, 13.95, 1.72], [9.21, 4.05, 14.12], [3.62, 6.99, 5.78], [13.77, 1.62, 7.11], [12.71, 5.61, 4.4], [1.32, 11.05, 13.69], [11.36, 5.84, 9.09], [5.38, 5.8, 14.98], [7.11, 11.68, 2.6], [11.89, 3.7, 10.83], [13.01, 3.38, 0.57], [4.73, 2.2, 9.1], [13.85, 12.4, 1.63], [13.95, 14.27, 5.77], [10.6, 10.47, 0.81], [2.23, 7.68, 0.88], [14.78, 5.31, 7.68], [1.38, 9.15, 8.29], [3.06, 14.75, 10.32], [5.24, 15.16, 12.64], [13.56, 5.11, 12.59], [9.38, 8.46, 3.71], [4.85, 3.12, 14.73], [7.02, 14.1, 4.62], [4.12, 13.33, 14.37], [14.77, 0.31, 2.08], [2.78, 7.25, 13.47], [8.52, 4.82, 2.95], [14.38, 7.77, 9.03], [1.39, 4.41, 9.48], [9.58, 1.23, 5.04], [5.72, 3.58, 5.21], [11.86, 7.22, 13.06], [13.39, 8.17, 3.52], [5.75, 0.52, 6.94], [6.11, 4.37, 10.92], [7.76, 2.18, 11.41], [10.65, 10.47, 12.04], [3.63, 4.32, 7.6], [10.24, 12.81, 14.57], [0.95, 5.11, 4.33], [7.15, 6.23, 12.84], [10.59, 2.02, 0.2], [5.59, 9.2, 11.27], [4.66, 0.44, 2.66], [2.45, 12.03, 10.41]]}}, "density": {"method": "The volume that VASP's r²SCAN+rVV10 gave after the learned potential's quench.", "known_error": "It was about 4% under the measured density in 32 chalcogenide glasses and films.", "g_per_cm3": 5.41}, "thermal_conductivity": {"method": "Calculated by the harmonic theory of Allen and Feldman, in r²SCAN+rVV10 without spin, by our plane-wave PAW DFT code. That relaxed the cell's atoms again at its volume, to 0.003 eV/Å, and found its force constants by perturbation theory, at 300 eV and Γ. They were interpolated to 4×4×4 wavevectors. The long-ranged forces of the Born charges are left out in this cell, where the filled and empty levels at that k-point, which may be a defect's, lie within 0.5 eV, and the levels there are smeared by 0.05 eV. A mode's diffusivity sums its couplings to the others by the heat flux, and we gave that sum's delta function a Gaussian's standard deviation of 0.26 meV, which is four spacings of the lower half of the modes. The modes have Bose–Einstein statistics, and the structure is frozen at every temperature. Anharmonicity, the long free paths of sound waves, any electrons' heat and a film's interfaces are left out.", "known_error": "It usually reads low, and it failed its check on changes. For about 35 chalcogenide glasses and films at room temperature, it gave a median of about 0.75 of the measured value, and 0.6 to 1.15 for eight in ten. Most bulk selenides read about 0.7, as did Ge₂Sb₂Te₅, the best-measured film, while one laboratory's films and two Te-rich glasses mostly read high. It followed the changes among bulk Ge–Ga–Se glasses, but among like tellurides it did worse than assuming none. Other temperatures are unchecked, and many such glasses soften or crystallise below 600 K.", "at_300_k_w_per_m_k": 0.134, "along_x_y_and_z_at_300_k_w_per_m_k": [0.143, 0.133, 0.125], "by_temperature_w_per_m_k": {"100 K": 0.127, "150 K": 0.131, "200 K": 0.133, "250 K": 0.133, "300 K": 0.134, "400 K": 0.134, "500 K": 0.134, "600 K": 0.134}}, "run_times": ["r²SCAN+rVV10 relaxation, perturbation theory and Allen–Feldman sums in our DFT code (100 atoms): 3,262 s on 16 vCPUs (AMD EPYC)."]}